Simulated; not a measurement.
{"formula": "PbF2", "space_group": "Fm-3m", "property": "sound speeds, the Debye temperature, and rough estimates of the thermal conductivity", "method": {"name": "Christoffel's equation for sound, starting from the crystal as relaxed in MS2", "program": "VASP 6.6.1", "run_in": "MS2", "by_quantity": ["Debye temperature, longitudinal speed of sound, transverse speed of sound: MS2, from the elastic constants"], "in_general": "The elastic constants, from strained cells in the ground state's own method, give the speeds and the Debye temperature. Cahill's model gives the conductivity of a glass, and Slack's formula a rough one for the crystal, with no scattering calculated and the anharmonicity guessed from Poisson's ratio. In our test on 51 measured crystals, with r²SCAN's elastic constants, Slack's was typically off by a factor of 2.6, either way. The ground state's own program gives the stresses. Our own scripts fit the elastic constants to them, and apply the published formulas."}, "structure": {"cell": {"a": 5.903}, "sites": [["Pb", "4a", 0, 0, 0], ["F", "8c", 0.25, 0.25, 0.25]], "relaxed_in": "MS2", "starting_structure": "a measured one from the Crystallography Open Database"}, "values": {"longitudinal_sound_speed_of_a_polycrystal_in_km/s": 3.7, "shear_sound_speed_of_a_polycrystal_in_km/s": 1.73, "Debye_mean_of_the_sound_speeds_in_km/s": 1.95, "highest_sound_speed_in_any_direction_in_km/s": 3.78, "lowest_sound_speed_in_any_direction_in_km/s": 1.66, "acoustic_impedance_of_a_polycrystal_in_MRayl": 29.3, "Debye_temperature_from_the_elastic_constants_in_K": 225, "least_lattice_thermal_conductivity_at_300_K_by_Cahill's_model_in_W/(m_K)": 0.57, "lattice_thermal_conductivity_at_300_K_by_Slack's_formula_in_W/(m_K)": 2.4}, "notes_on_the_results": {"notes": ["Sound, from the elastic constants by VASP's MS2: in a polycrystal 3.70 km/s lengthwise and 1.73 in shear, from a bulk modulus of 76.8 GPa, a shear modulus of 23.8 GPa and a density of 7.92 g/cm³. Its acoustic impedance is 29.3 MRayl.", "The three waves' speeds in km/s are 3.78, 1.66 and 1.66 along a. Over all directions they range from 1.66 to 3.78.", "Debye temperature: 225 K, from a mean speed of 1.95 km/s, which is over the single crystal's directions and weights the slowest waves most.", "Cahill's model gives 0.57 W/(m K) at 300 K for the conductivity that its lattice would have as a glass, which is roughly the least that it could have.", "Slack's formula gives 2.4 W/(m K) at 300 K, for 3 atoms in the primitive cell and a Grüneisen parameter of 2.21, which is only guessed from Poisson's ratio, 0.36. No scattering of phonons was calculated."]}, "run_times": {"this_calculation": ["The learned potential PET-OMat, finite-difference Hessian to precondition DFT's relaxation, 2 runs (3 atoms): 8 s each on 4 vCPUs (AMD EPYC).", "VASP, MS2 relaxation in a fixed cell for the elastic constants, 2 runs (3 atoms, 7×7×7 k-mesh): 62 s (3 steps) and 1.9 min (2 steps) on 4 vCPUs (AMD EPYC).", "Together these used 13 vCPU-minutes."]}}